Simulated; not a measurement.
{"formula": "Y2SeS", "space_group": "R3m", "property": "optical response and colour of a metal", "method": {"name": "r²SCAN", "program": "dft", "known_error": "In our tests on 21 metals, its reflectance near 633 nm missed the measured one by 4 percentage points in the median, but by 19 to 28 in copper, TiN and AuAl₂, and in an earlier test by 38 in VN."}, "notes": ["The spectrum is that of independent particles, without local fields or spin–orbit coupling. The free electrons' damping isn't calculated, but taken as 0.1 eV. The transitions between bands are smeared by 0.1 eV, and their lifetimes, which would smooth peaks and dips, are left out.", "A reflectance is a flat surface's at normal incidence, and the colour is that of its mirror reflection in daylight. They and ε are means over polarisations. The film is free-standing and has that mean ε, and the sunlight is AM1.5G. The sphere is far smaller than the wavelength, and a value for a range is a mean over photon energy."], "caution": "Some of these results are doubtful; see the notes after them.", "values": {"unscreened_plasma_energy_of_free_electrons_eV": null, "polarisation_of_plasmon_and_onset": "none, as they are those of the mean ε", "lowest_plasmon_eV": null, "interband_onset_eV": null, "reflectance_percent": {"450 nm": 24, "550 nm": 57, "633 nm": 66, "650 nm": 65}, "permittivity_at_633_nm": {"ε1": -9.2, "ε2": 13}, "interband_ε2": {"0.5 eV": 32, "0.75 eV": 46, "1 eV": 37, "1.25 eV": 24, "1.5 eV": 19, "2 eV": 11, "3 eV": 2.7, "5 eV": 5.8}, "plasmonic_quality_−ε1/ε2_at_633_nm": 0.7, "colour_CIELAB": {"L*": 80, "a*": -1, "b*": 37, "C*": 37}, "sunlight_absorbed_by_an_opaque_piece_percent": 47, "daylight_through_a_10_nm_film_percent": 51, "width_of_hyperbolic_range_eV": 0.0, "absorption_of_a_small_sphere_in_water_um2_per_um3": {"400 to 700 nm": 34, "700 to 1350 nm": 5.8}, "mean_interband_ε2_from_800_to_2500_nm": 33}, "structure": {"cell": {"a": 3.909, "c": 20.608}, "sites": [["Y", "3a", 0, 0, 0], ["Y", "3a", 0, 0, 0.1851], ["Se", "3a", 0, 0, 0.4244], ["S", "3a", 0, 0, 0.5951]], "relaxed_in": "r²SCAN", "starting_structure": "a calculated one from the Alexandria database"}, "ground_state": {"method": "r²SCAN", "program": "dft", "energy_above_hull_meV_per_atom": 0, "magnetic_order": "none"}, "notes_on_the_results": {"notes": ["In this method it is a semimetal, whose few free carriers depend on how the Fermi level is smeared. Their plasma energy comes out about 1.2 eV (1.3 across c and 1.0 along c), which is too rough to count as a value, and the plasmon gets none either.", "Up to 8 eV, the mean ε₂ of the transitions between bands has a local peak of 47 at 0.8 eV. It is already over 1 at 0.3 eV, the lowest energy that is looked at, so no onset is given.", "At 633 nm, depending on the polarisation, it reflects 67% across c and 64% along c, a contrast of 3 points.", "Between 0.5 and 5 eV, a small sphere of it in water absorbs with its most prominent peak at 2.36 eV, where its cross-section for each volume is 55 μm² per μm³ and ε is −2.3 + 3.4i for the polarisation that absorbs most. The sphere's plasmon needs ε₁ near −3.5 and a small ε₂.", "From 0.94 eV to 1.79 eV, ε₁ is negative for one polarisation and positive for another, and that is the widest of several such stretches. But to count as hyperbolic it has to be larger in size than ε₂ in both, and no such range is 0.05 eV wide. Within that stretch it comes nearest at 1.48 eV, where ε is −7.2 + 18i across c and 13 + 21i along c."]}, "run_times": {"this_property": ["r²SCAN single point with independent-particle optics (4 atoms, 864 k-points, 37 empty bands, k·p interpolation between the k-points): 22 min on 4 vCPUs (AMD EPYC)."]}}